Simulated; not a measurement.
{"formula": "Cd(H2PO3)2·H2O", "space_group": "P-1", "property": "electric field gradients and quadrupole couplings", "method": {"name": "r²SCAN+rVV10", "program": "dft", "known_error": "In our tests on 74 crystals, 83 quadrupole couplings of various elements lay typically 10% from the measured ones, and within 25% four times in five, though small ones can be far off."}, "notes": ["The gradients are for atoms at rest. Vzz is the tensor's principal value of largest size. A coupling is the size of eQVzz/h, for the isotope's tabulated quadrupole moment Q (Stone, IAEA, INDC(NDS)-0833, 2021). A site's number counts its element's sites in the structure's order.", "Our tests had no ²H. Where water or a CH₃, NH₃ or NH₄ group turns, a measured coupling is an average, and can be far smaller.", "The remaining notes are on the crystal's structure and ground state.", "The gap in r²SCAN+rVV10 is typically 20 to 30% too narrow, by our tests."], "caution": "Some of these results are doubtful; see the notes after them.", "values": {"sites": {"Cd": {"Vzz_1e21_V_per_m2": 4.22, "asymmetry": 0.13}, "H1": {"Vzz_1e21_V_per_m2": 3.44, "asymmetry": 0.14, "isotope": "2H", "quadrupole_coupling_size_MHz": 0.238, "highest_NQR_line_MHz": 0.186}, "H2": {"Vzz_1e21_V_per_m2": 1.7, "asymmetry": 0.02, "isotope": "2H", "quadrupole_coupling_size_MHz": 0.117, "highest_NQR_line_MHz": 0.089}, "H3": {"Vzz_1e21_V_per_m2": 3.79, "asymmetry": 0.13, "isotope": "2H", "quadrupole_coupling_size_MHz": 0.262, "highest_NQR_line_MHz": 0.205}, "H4": {"Vzz_1e21_V_per_m2": 1.68, "asymmetry": 0.03, "isotope": "2H", "quadrupole_coupling_size_MHz": 0.116, "highest_NQR_line_MHz": 0.088}, "H5": {"Vzz_1e21_V_per_m2": 2.5, "asymmetry": 0.17, "isotope": "2H", "quadrupole_coupling_size_MHz": 0.173, "highest_NQR_line_MHz": 0.137}, "H6": {"Vzz_1e21_V_per_m2": 2.28, "asymmetry": 0.15, "isotope": "2H", "quadrupole_coupling_size_MHz": 0.157, "highest_NQR_line_MHz": 0.124}, "P1": {"Vzz_1e21_V_per_m2": 4.72, "asymmetry": 0.53}, "P2": {"Vzz_1e21_V_per_m2": 2.9, "asymmetry": 0.63}, "O1": {"Vzz_1e21_V_per_m2": 7.66, "asymmetry": 0.3, "Vzz_axis": "towards a neighbouring P", "isotope": "17O", "quadrupole_coupling_size_MHz": 4.74, "highest_NQR_line_MHz": 1.4}, "O2": {"Vzz_1e21_V_per_m2": -15.3, "asymmetry": 0.62, "Vzz_axis": "at 88° to the line to its nearest atom, an H", "isotope": "17O", "quadrupole_coupling_size_MHz": 9.45, "highest_NQR_line_MHz": 2.66}, "O3": {"Vzz_1e21_V_per_m2": 7.69, "asymmetry": 0.61, "Vzz_axis": "towards a neighbouring P", "isotope": "17O", "quadrupole_coupling_size_MHz": 4.76, "highest_NQR_line_MHz": 1.34}, "O4": {"Vzz_1e21_V_per_m2": 8.54, "asymmetry": 0.42, "Vzz_axis": "towards a neighbouring P", "isotope": "17O", "quadrupole_coupling_size_MHz": 5.29, "highest_NQR_line_MHz": 1.54}, "O5": {"Vzz_1e21_V_per_m2": 10.8, "asymmetry": 0.7, "Vzz_axis": "at 36° to the line to its nearest atom, an H", "isotope": "17O", "quadrupole_coupling_size_MHz": 6.72, "highest_NQR_line_MHz": 1.87}, "O6": {"Vzz_1e21_V_per_m2": 7.9, "asymmetry": 0.59, "Vzz_axis": "towards a neighbouring P", "isotope": "17O", "quadrupole_coupling_size_MHz": 4.89, "highest_NQR_line_MHz": 1.38}, "O7": {"Vzz_1e21_V_per_m2": 10.7, "asymmetry": 0.97, "Vzz_axis": "at 33° to the line to its nearest atom, an H", "isotope": "17O", "quadrupole_coupling_size_MHz": 6.62, "highest_NQR_line_MHz": 1.76}}}, "structure": {"cell": {"a": 6.739, "b": 7.369, "c": 7.902, "alpha": 113.59, "beta": 111, "gamma": 94.9}, "sites": [["Cd", "2i", 0.0706, 0.2651, 0.3712], ["H", "2i", 0.1368, 0.8435, 0.0646], ["H", "2i", 0.1357, 0.4377, 0.9404], ["H", "2i", 0.31, 0.7698, 0.9758], ["H", "2i", 0.3714, 0.9501, 0.5994], ["H", "2i", 0.3944, 0.2551, 0.1264], ["H", "2i", 0.4841, 0.3104, 0.6987], ["P", "2i", 0.188, 0.2582, 0.8401], ["P", "2i", 0.3888, 0.7477, 0.5311], ["O", "2i", -0.0018, 0.0799, 0.7678], ["O", "2i", 0.1577, 0.7758, 0.9397], ["O", "2i", 0.1908, 0.6217, 0.5213], ["O", "2i", 0.2508, 0.2716, 0.6788], ["O", "2i", 0.3686, 0.6744, 0.3094], ["O", "2i", 0.3888, 0.2529, 0.3262], ["O", "2i", 0.4083, 0.2571, 0.0043]], "relaxed_in": "r²SCAN+rVV10", "starting_structure": "a measured one from the Crystallography Open Database"}, "ground_state": {"method": "r²SCAN+rVV10", "program": "dft", "energy_above_hull_meV_per_atom": 9, "magnetic_order": "none"}, "notes_on_the_results": {"notes": ["By Löwdin's projections, O2's p orbital along the axis of Vzz holds 1.97 electrons, and the two across it 1.59 each on average; O5's p orbital along the axis of Vzz holds 1.47 electrons, and the two across it 1.80 each on average; O7's p orbital along the axis of Vzz holds 1.48 electrons, and the two across it 1.80 each on average. These counts move charge from anions to cations, so they compare only between sites with like neighbours, and to about 0.03 electron. In our tests such counts followed large changes of a gradient, but not always those of about 10%.", "Where the asymmetry is near 1, Vzz's sign and axis say little."]}, "run_times": {"this_property": ["r²SCAN+rVV10 single point with electric field gradients (32 atoms, 150 k-points): 20 s on 16 vCPUs (AMD EPYC).", "r²SCAN+rVV10 single point (32 atoms, 150 k-points): 30 s on 16 vCPUs (AMD EPYC).", "Together these used 13 vCPU-minutes."]}}